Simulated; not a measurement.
{"formula": "Si64Se", "space_group": "P-43m", "property": "a calculation that gave no result", "of": {"calculation": "small strains"}, "method": {"name": "small strains, for the crystal as relaxed in r²SCAN", "program": "The DFT code for the ground state"}, "notes": ["The remaining notes are on the crystal's structure and ground state.", "r²SCAN can give a metal moments that are too large, or that the real one lacks, and can choose the wrong order."], "caution": "The crystal's structure or ground state is in some doubt; see the notes after the results.", "structure": {"cell": {"a": 10.947}, "sites": [["Si", "4e", 0.1309, 0.1309, 0.1309], ["Si", "4e", 0.2555, 0.2555, 0.2555], ["Si", "4e", 0.6251, 0.6251, 0.6251], ["Si", "4e", 0.7501, 0.7501, 0.7501], ["Si", "6f", 0.2572, 0, 0], ["Si", "6g", 0.2502, 0.5, 0.5], ["Si", "12h", 0.2512, 0.5, 0], ["Si", "12i", 0.1261, 0.1261, 0.6224], ["Si", "12i", 0.3763, 0.3763, 0.125], ["Se", "1a", 0, 0, 0]], "relaxed_in": "r²SCAN", "starting_structure": "a calculated one from the Open Quantum Materials Database"}, "ground_state": {"method": "r²SCAN", "program": "dft", "energy_above_hull_meV_per_atom": 96, "magnetic_order": "antiferromagnetic", "kind_of_order_is_decided_in_this_method": false}, "notes_on_the_results": {"notes": ["A strained cell's electrons did not reach self-consistency.", "The remaining notes are on the crystal's structure and ground state.", "The magnetic order is undecided, since the lowest states are too close to rank with confidence."]}, "run_times": {"this_calculation": ["r²SCAN relaxation in a fixed cell for the elastic constants (130 atoms, 5×5×5 k-mesh, spin-polarised, 9 steps): 3.5 h on 32 vCPUs (AMD EPYC).", "r²SCAN relaxation in a fixed cell for the elastic constants, with its SCF unconverged, 4 runs (130 atoms, 5×5×5 k-mesh, spin-polarised, 3 steps): 3.3 to 6.5 h each on 32 vCPUs (AMD EPYC), summing to 20 h.", "Together these used 750 vCPU-hours."]}}